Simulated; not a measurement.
{"formula": "AcMgTlH", "space_group": "P4/nmm", "property": "orbital make-up of the electronic states", "method": {"name": "r²SCAN, with Löwdin's projections of the states", "program": "our DFT code", "known_error": "In our tests on 61 crystals, our DFT code and VASP agreed within 0.05 eV on a centre and 1 point on a share nine times in ten, but another choice of orbitals often changes a share by 10 to 60% of itself, and typically moves a centre by 0.1 eV, or by 0.3 for an early metal's d and 0.7 for a metal's p."}, "notes": ["Our DFT code projects the states on free atoms' orbitals, made orthogonal by Löwdin's method, and our own script averages over energy, so counts and shares are approximate.", "A shell's centre is the mean energy of the middle 80% of its filled states, over all its element's atoms, and its marks are the means around their 10% and 90% points. Its count includes its share of the bonds, so a formally empty shell has one too.", "Energies are from the Fermi level, and states are counted down to −12 eV, or −17 for Ac 6d, Tl 6s and Tl 6p. A shell may have gaps between its marks, so its centre is a mean and needn't be a level. Weight in a distant band can pull a mark far out, and the centre too.", "Densities of states are of both spins, and are converged to about 5%, except beside narrow peaks and in dips. Those at the Fermi level are averaged over about 0.1 eV, so beside a steep edge they take in its tail.", "The rest of the states lies in shells that aren't named, such as most elements' outer s, or in no orbital, as between the atoms. Most metals' empty p shells aren't projected on, so their neighbours' counts and shares take in part of that weight.", "The d shell of Ac is wide enough to take in part of the neighbours' states, so its weight in the filled states and at the Fermi level can be too high.", "The f shell of Ac is empty in the free atom, so its count is mixed in from other states, and its weight in the filled states and at the Fermi level depends much on the projection.", "These states are calculated without spin–orbit coupling, which would split Tl 6p."], "values": {"filled_shells": {"Ac 6d": {"electrons_per_atom": 2.1, "centre_eV": -2.64, "lower_mark_eV": -7.0, "upper_mark_eV": -0.3}, "Ac 5f": {"electrons_per_atom": 0.4, "centre_eV": -2.66, "lower_mark_eV": -6.9, "upper_mark_eV": -0.3}, "Tl 6s": {"electrons_per_atom": 1.4, "centre_eV": -6.84, "lower_mark_eV": -7.7, "upper_mark_eV": -4.2}, "Tl 6p": {"electrons_per_atom": 2.8, "centre_eV": -1.48, "lower_mark_eV": -5.0, "upper_mark_eV": -0.3}, "H 1s": {"electrons_per_atom": 1.1, "centre_eV": -4.23, "lower_mark_eV": -4.7, "upper_mark_eV": -2.7}}, "states_at_the_fermi_level_per_eV_per_atom": 0.39, "mean_states_per_eV_per_atom_in_ranges_from_the_fermi_level": {"−1.5 to 0 eV": 0.51, "−0.3 to 0 eV": 0.48, "0 to 0.3 eV": 0.36, "0 to 1.5 eV": 0.24}, "shares_at_the_fermi_level_percent": {"Tl 6p": 51, "Ac 6d": 34, "Ac 5f": 7, "H 1s": 1, "Tl 6s": 1, "the rest": 7}, "states_at_the_fermi_level_per_eV_per_atom_of_its_element": {"Ac 6d": 0.54, "Ac 5f": 0.11, "Tl 6s": 0.014, "Tl 6p": 0.8, "H 1s": 0.016}}, "structure": {"origin_choice": 2, "cell": {"a": 4.621, "c": 8.706}, "sites": [["Ac", "2c", 0.25, 0.25, 0.3585], ["Mg", "2a", 0.75, 0.25, 0], ["Tl", "2c", 0.25, 0.25, 0.7892], ["H", "2b", 0.75, 0.25, 0.5]], "relaxed_in": "r²SCAN", "starting_structure": "a calculated one from the Alexandria database"}, "ground_state": {"method": "r²SCAN", "program": "our DFT code", "energy_above_hull_meV_per_atom": 0, "magnetic_order": "none"}, "notes_on_the_results": {"notes": ["Within 1.5 eV of the Fermi level the density of states, per eV and atom and averaged over about 0.1 eV, is highest (0.76) at −0.40 eV. It stays above half of that from −1.13 to +0.13 eV. Within 1.5 eV of the Fermi level it is lowest (0.11) at +1.10 eV."]}, "run_times": {"this_property": ["Our DFT code, r²SCAN single point with density of states (8 atoms, 256 k-points, 1,568-point k-mesh for the density of states): 24 s on 16 vCPUs (Intel Xeon)."]}}